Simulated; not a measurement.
{"formula": "Cs2ZnSn3Se8", "space_group": "P2_12_12_1", "property": "relaxed structure and ground state", "method": {"name": "r²SCAN", "program": "VASP 6.6.1", "in_general": "The crystal is relaxed with density functional theory in VASP, a plane-wave PAW code, using r²SCAN, a meta-GGA functional, with spin. DFT starts from a learned potential's guess (PET-MAD or PET-OMat) where that lies near the starting structure, and from the starting structure too where the guess goes far. A few collinear magnetic orders are tried wherever a moment survives, and the relaxation keeps the starting symmetry unless such an order lowers it. All this is at 0 K, for perfectly ordered crystals, without zero-point energy, spin–orbit coupling, a Hubbard U or long-range dispersion forces. VASP gives the energies, forces and stresses, and our own optimiser moves the atoms and the cell, with the stress corrected for the finite cutoff."}, "values": {"volume_Å3_per_atom": 34.36, "density_g_per_cm3": 4.55, "formation_energy_eV_per_atom": -0.808, "cohesive_energy_eV_per_atom": 3.15, "band_gap_eV": 1.65, "least_direct_gap_eV": 1.65, "magnetic_order": "none"}, "structure": {"cell": {"a": 7.903, "b": 13.038, "c": 18.672}, "sites": [["Cs", "4a", 0.2136, 0.1926, 0.1589], ["Cs", "4a", 0.2526, 0.1283, 0.5532], ["Zn", "4a", 0.0153, 1.0037, 0.3465], ["Sn", "4a", 0.0062, 0.4855, 0.6493], ["Sn", "4a", 0.2207, 0.4352, 0.9855], ["Sn", "4a", 0.2419, 0.4516, 0.3189], ["Se", "4a", 0.0039, 0.1129, 0.9577], ["Se", "4a", 0.0062, 0.1137, 0.7446], ["Se", "4a", 0.0346, 0.9026, 0.2338], ["Se", "4a", 0.0396, 0.8843, 0.4494], ["Se", "4a", 0.2298, 0.6204, 0.154], ["Se", "4a", 0.2248, 0.3598, 0.858], ["Se", "4a", 0.236, 0.6247, 0.9468], ["Se", "4a", 0.2514, 0.1287, 0.3522]], "relaxed_in": "r²SCAN", "starting_structure": "a measured one from the Crystallography Open Database", "before_relaxation": {"space_group": "P2_12_12_1", "cell": {"a": 7.815, "b": 12.653, "c": 18.375}, "sites": [["Cs", "4a", 0.2308, 0.1818, 0.1561], ["Cs", "4a", 0.2489, 0.1285, 0.5534], ["Zn", "4a", 0.015, 0.9987, 0.3469], ["Sn", "4a", 0.0018, 0.4866, 0.6508], ["Sn", "4a", 0.2285, 0.4298, 0.9851], ["Sn", "4a", 0.2385, 0.4483, 0.3186], ["Se", "4a", 0.0099, 0.1189, 0.9552], ["Se", "4a", 0.0125, 0.1146, 0.7405], ["Se", "4a", 0.0327, 0.8893, 0.2356], ["Se", "4a", 0.0377, 0.8777, 0.4527], ["Se", "4a", 0.2321, 0.62, 0.1561], ["Se", "4a", 0.2399, 0.357, 0.8555], ["Se", "4a", 0.2422, 0.6245, 0.9492], ["Se", "4a", 0.2482, 0.1313, 0.3517]]}}, "measured": ["Measured at an unlisted temperature: a = 7.815 Å, b = 12.653 Å and c = 18.375 Å (Morris et al., Chemistry of Materials, 2013; COD 4001812). The relaxed volume is 5.9% larger. In the measured cell, the relaxed fractional coordinates put every atom within 0.20 Å of its measured place. One Cs atom's nearest Cs in the measured crystal lies at 4.36 Å, and in the relaxed one those two lie 4.63 Å apart. Either the calculation or the measurement may be at fault, since published coordinates are often much less sure than the cell."], "notes_on_the_results": {"notes": ["Relaxed Cs₂ZnSn₃Se₈: space group P2_12_12_1, 56 atoms in the primitive cell, 34.36 Å³ per atom, 4.55 g/cm³", "Neighbours: Cs1 has 10 Se at 3.72 to 4.48 Å and 2 Zn at 4.44 and 4.56 Å [1 more Se at 4.84 Å]. Cs2 has 9 Se at 3.75 to 4.10 Å. Zn has 4 Se (1 at 2.46, 2 at 2.48 and 1 at 2.49 Å) [ZnSe₄ tetrahedron, angles 101 to 117°]. Sn1, Sn2 and Sn3 have 4 Se at 2.48 to 2.60 Å [SnSe₄ tetrahedron, angles 96 to 117°]. Se1 and Se7 have 2 Sn at 2.55 to 2.60 Å (84 to 98° apart) and 3 Cs at 3.78 to 4.23 Å. Se2 and Se6 have 2 Sn at 2.55 to 2.59 Å (84 to 96° apart) and 2 Cs at 3.87 to 4.11 Å. Se3 and Se4 have 1 Sn at 2.48 Å, 1 Zn at 2.48 to 2.49 Å (Sn–Se–Zn 98 to 99°) and 3 Cs at 3.79 to 4.48 Å. Se5 has 1 Zn at 2.46 Å, 1 Sn at 2.50 Å (Zn–Se–Sn 108°) and 1 Cs at 3.78 Å. Se8 has 1 Zn at 2.48 Å, 1 Sn at 2.50 Å (Zn–Se–Sn 102°) and 2 Cs at 3.72 and 3.75 Å. The shortest Sn–Sn distance is 3.45 Å and Zn–Sn 3.76 Å.", "DFT ends in this structure both from the starting structure and from a learned potential's guess.", "Formation energy: −0.808 eV per atom, from bcc Cs (space group Im-3m), hcp Zn (space group P6_3/mmc), grey Sn (space group Fd-3m) and trigonal Se (space group P3_121).", "Magnetism: no moments survive from a start with parallel spins.", "Band gap (r²SCAN): 1.65 eV, direct, at Γ."]}, "run_times": {"this_calculation": ["The learned potential PET-MAD, first guess at the structure, which DFT may not use (56 atoms): 26 s on 4 vCPUs (AMD EPYC).", "VASP, r²SCAN single point, 3 runs (56 atoms): from 27 min (4 k-points, spin-polarised, light settings) to 38 min (12 k-points) on 16 vCPUs (AMD EPYC), summing to 97 min.", "The learned potential PET-OMat, finite-difference Hessian to precondition DFT's relaxation, 2 runs (56 atoms): 22 to 25 s each on 4 vCPUs.", "VASP, r²SCAN relaxation, 2 runs (56 atoms, 4 k-points): 78 min (3 steps) and 2.0 h (7 steps) on 16 vCPUs (AMD EPYC).", "VASP, r²SCAN single point with band energies (56 atoms, 6 k-points, bands at 44 k-points): 3.9 h on 16 vCPUs (AMD EPYC).", "Together these used 140 vCPU-hours."]}}